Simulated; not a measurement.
{"material": "amorphous Zn₀.₉Ga₀.₁O₀.₇₆N₀.₁₉ on GaN", "family": "amorphous insulators on GaN and silicon carbide", "design": {"channel": "GaN", "host": "Zn", "guest": "Ga", "share": 0.1, "nitrogen": 0.2}, "what": "one periodic stack of amorphous Zn₀.₉Ga₀.₁O₀.₇₆N₀.₁₉ and GaN(0001), with two interfaces", "formula": "Ga128Zn70H18N136O67", "method": "Quenched from the melt with the learned potential PET-MAD, and partly relaxed in r²SCAN with the channel's inner planes held. The barriers use this stack's line-up, HSE06 edges for the channel, and dielectric-dependent PBE0 edges for the vibrating glass. The channel is two mirrored halves, whose backs are capped with hydrogen and face each other across a gap.", "check_against_measurements": {"summary": "Barriers for holes were compared with 18 photoemission values from three groups, mostly of simple oxides on GaN. A change of insulator within one group's values was 0.63 eV off, against 1.03 eV for predicting no change, but among the metal oxides alone it was hardly better than predicting no change. Barriers for electrons failed the same check (1.6 eV off, no better than no change), and oxynitrides, the interface's own dipole and the other properties are unchecked.", "properties": {"barrier for holes": {"bar": "missed, with an error in a change of 0.63 eV, where 0.5 was allowed and predicting no change gives 1.03", "least_change_taken_as_resolved": "0.65 eV"}}, "failed": {"barrier for electrons": "an error in a change of 1.63 eV, against a bar of 0.50 and 1.60 for predicting no change"}}, "known_limit": "Against 12 measured cases on GaN and SiC, ten of this method's conduction edges were within about 0.8 eV, as often high as low. MgO's was about 3 eV too low, and that of an oxide of Al and Ti 1.5 eV too high. So a change in the barrier for electrons between insulators was no better than predicting none.", "caveats": ["By our own rule, a cell is partly crystallised if its cations' strongest Bragg peak is over half a perfect crystal's. Glassy ones have 0.15 to 0.4 of it, and some lie between.", "The hybrid's gaps of these glasses can miss those of real films by about 2 eV either way. Silica's is 9.9 eV against a measured 8.9 (Afanas'ev and Stesmans, 2000), and MgO's barriers on GaN are 2.3 eV for holes and 0.1 for electrons, against a measured 1.2 and 2.8 (Supardan and colleagues, 2019)."], "against_photoemission": "This very pair wasn't compared. In the check's ZnO on GaN, the barrier for holes is 0.71 eV below one group's measured value. Nitrogen moves the valence edge, and this design may miss by another amount.", "quench_ps": 15.3, "partly_crystallised": false, "strongest_bragg_peak_of_the_cations": 0.389, "barriers_ev": {"electrons": -0.674, "holes": -0.238}, "r2scan_gap_at_one_k_point_ev": 1.227, "largest_force_left_ev_angstrom": 0.103, "structure_from_learned_potential": {"lattice_angstrom": [[9.567, 5.524, 0.0], [-9.567, 5.524, 0.0], [0.0, 0.0, 49.372]], "sites_fractional": [["Ga", 0.0008, 0.4971, 0.5674], ["Ga", 0.1689, 0.8314, 0.5671], ["Ga", 0.0029, 0.0035, 0.5664], ["Ga", 0.1693, 0.3331, 0.5677], ["Ga", 0.3351, 0.6678, 0.5689], ["Ga", 0.3321, 0.1618, 0.5701], ["Ga", 0.5012, 0.4989, 0.57], ["Ga", 0.6699, 0.8328, 0.5683], ["Ga", 0.5011, 0.9984, 0.5681], ["Ga", 0.6665, 0.3322, 0.5685], ["Ga", 0.8347, 0.6656, 0.5672], ["Ga", 0.8347, 0.1654, 0.5687], ["N", 0.1663, 0.6642, 0.5549], ["N", 0.3352, 0.9979, 0.5553], ["N", 0.1704, 0.1677, 0.5548], ["N", 0.335, 0.5008, 0.5555], ["N", 0.5039, 0.8339, 0.5555], ["N", 0.4995, 0.3302, 0.556], ["N", 0.6684, 0.6664, 0.5554], ["N", 0.8335, 0.0002, 0.5551], ["N", 0.6682, 0.1661, 0.5561], ["N", 0.8335, 0.4979, 0.5554], ["N", 0.002, 0.8338, 0.5554], ["N", 0.0001, 0.3303, 0.5553], ["Ga", 0.1671, 0.6662, 0.5155], ["Ga", 0.3338, 0.0004, 0.5158], ["Ga", 0.168, 0.1673, 0.5156], ["Ga", 0.3342, 0.5003, 0.5161], ["Ga", 0.5005, 0.8333, 0.5159], ["Ga", 0.4993, 0.3328, 0.5164], ["Ga", 0.6662, 0.6663, 0.5158], ["Ga", 0.8328, 0.9998, 0.5155], ["Ga", 0.6669, 0.1668, 0.5159], ["Ga", 0.8331, 0.4994, 0.5156], ["Ga", 0.0005, 0.8331, 0.5155], ["Ga", 0.0001, 0.3326, 0.5157], ["N", 0.0, 0.5, 0.5027], ["N", 0.1667, 0.8333, 0.5027], ["N", 0.0, 0.0, 0.5027], ["N", 0.1667, 0.3333, 0.5027], ["N", 0.3333, 0.6667, 0.5027], ["N", 0.3333, 0.1667, 0.5027], ["N", 0.5, 0.5, 0.5027], ["N", 0.6667, 0.8333, 0.5027], ["N", 0.5, 0.0, 0.5027], ["N", 0.6667, 0.3333, 0.5027], ["N", 0.8333, 0.6667, 0.5027], ["N", 0.8333, 0.1667, 0.5027], ["Ga", 0.0, 0.5, 0.4631], ["Ga", 0.1667, 0.8333, 0.4631], ["Ga", 0.0, 0.0, 0.4631], ["Ga", 0.1667, 0.3333, 0.4631], ["Ga", 0.3333, 0.6667, 0.4631], ["Ga", 0.3333, 0.1667, 0.4631], ["Ga", 0.5, 0.5, 0.4631], ["Ga", 0.6667, 0.8333, 0.4631], ["Ga", 0.5, 0.0, 0.4631], ["Ga", 0.6667, 0.3333, 0.4631], ["Ga", 0.8333, 0.6667, 0.4631], ["Ga", 0.8333, 0.1667, 0.4631], ["N", 0.1667, 0.6667, 0.4501], ["N", 0.3333, 1.0, 0.4501], ["N", 0.1667, 0.1667, 0.4501], ["N", 0.3333, 0.5, 0.4501], ["N", 0.5, 0.8333, 0.4501], ["N", 0.5, 0.3333, 0.4501], ["N", 0.6667, 0.6667, 0.4501], ["N", 0.8333, 1.0, 0.4501], ["N", 0.6667, 0.1667, 0.4501], ["N", 0.8333, 0.5, 0.4501], ["N", 0.0, 0.8333, 0.4501], ["N", 1.0, 0.3333, 0.4501], ["Ga", 0.1667, 0.6667, 0.4105], ["Ga", 0.3333, 1.0, 0.4105], ["Ga", 0.1667, 0.1667, 0.4105], ["Ga", 0.3333, 0.5, 0.4105], ["Ga", 0.5, 0.8333, 0.4105], ["Ga", 0.5, 0.3333, 0.4105], ["Ga", 0.6667, 0.6667, 0.4105], ["Ga", 0.8333, 1.0, 0.4105], ["Ga", 0.6667, 0.1667, 0.4105], ["Ga", 0.8333, 0.5, 0.4105], ["Ga", 0.0, 0.8333, 0.4105], ["Ga", 1.0, 0.3333, 0.4105], ["N", 0.0, 0.5, 0.3975], ["N", 0.1667, 0.8333, 0.3975], ["N", 0.0, 0.0, 0.3975], ["N", 0.1667, 0.3333, 0.3975], ["N", 0.3333, 0.6667, 0.3975], ["N", 0.3333, 0.1667, 0.3975], ["N", 0.5, 0.5, 0.3975], ["N", 0.6667, 0.8333, 0.3975], ["N", 0.5, 0.0, 0.3975], ["N", 0.6667, 0.3333, 0.3975], ["N", 0.8333, 0.6667, 0.3975], ["N", 0.8333, 0.1667, 0.3975], ["Ga", 0.0, 0.5, 0.3579], ["Ga", 0.1667, 0.8333, 0.3579], ["Ga", 0.0, 0.0, 0.3579], ["Ga", 0.1667, 0.3333, 0.3579], ["Ga", 0.3333, 0.6667, 0.3579], ["Ga", 0.3333, 0.1667, 0.3579], ["Ga", 0.5, 0.5, 0.3579], ["Ga", 0.6667, 0.8333, 0.3579], ["Ga", 0.5, 0.0, 0.3579], ["Ga", 0.6667, 0.3333, 0.3579], ["Ga", 0.8333, 0.6667, 0.3579], ["Ga", 0.8333, 0.1667, 0.3579], ["N", 0.1667, 0.6667, 0.3449], ["N", 0.3333, 1.0, 0.3449], ["N", 0.1667, 0.1667, 0.3449], ["N", 0.3333, 0.5, 0.3449], ["N", 0.5, 0.8333, 0.3449], ["N", 0.5, 0.3333, 0.3449], ["N", 0.6667, 0.6667, 0.3449], ["N", 0.8333, 1.0, 0.3449], ["N", 0.6667, 0.1667, 0.3449], ["N", 0.8333, 0.5, 0.3449], ["N", 0.0, 0.8333, 0.3449], ["N", 1.0, 0.3333, 0.3449], ["H", 0.3333, 1.0, 0.3243], ["H", 0.1667, 0.1667, 0.3243], ["H", 0.3333, 0.5, 0.3243], ["H", 0.5, 0.8333, 0.3243], ["H", 0.6667, 0.6667, 0.3243], ["H", 0.6667, 0.1667, 0.3243], ["H", 0.8333, 0.5, 0.3243], ["H", 0.0, 0.8333, 0.3243], ["H", 1.0, 0.3333, 0.3243], ["Ga", 0.0021, 0.5038, 0.0001], ["Ga", 0.1627, 0.8351, 1.0], ["Ga", 0.995, 0.0032, 0.9998], ["Ga", 0.1673, 0.3377, 0.9999], ["Ga", 0.3364, 0.6724, 0.9991], ["Ga", 0.3311, 0.1679, 0.9994], ["Ga", 0.5048, 0.5013, 0.9991], ["Ga", 0.6653, 0.8316, 0.0037], ["Ga", 0.501, 0.0018, 0.0006], ["Ga", 0.6691, 0.3329, 0.0022], ["Ga", 0.8341, 0.6701, 0.0019], ["Ga", 0.8329, 0.1676, 0.9998], ["N", 0.1679, 0.6698, 0.0125], ["N", 0.332, 0.0012, 0.0123], ["N", 0.1657, 0.1695, 0.0124], ["N", 0.3379, 0.5045, 0.0115], ["N", 0.4974, 0.8354, 0.0139], ["N", 0.5001, 0.3329, 0.0125], ["N", 0.6658, 0.6628, 0.0144], ["N", 0.8321, 0.0037, 0.014], ["N", 0.6674, 0.1666, 0.0135], ["N", 0.8352, 0.5022, 0.0135], ["N", 0.9992, 0.8382, 0.0132], ["N", 0.9993, 0.3352, 0.0127], ["Ga", 0.167, 0.6669, 0.0523], ["Ga", 0.3331, 0.0001, 0.0523], ["Ga", 0.1665, 0.1669, 0.0522], ["Ga", 0.3345, 0.501, 0.052], ["Ga", 0.4988, 0.8334, 0.0531], ["Ga", 0.4996, 0.3333, 0.0524], ["Ga", 0.6661, 0.6652, 0.0534], ["Ga", 0.834, 0.0012, 0.0531], ["Ga", 0.667, 0.1662, 0.053], ["Ga", 0.8342, 0.5005, 0.053], ["Ga", 0.0002, 0.8344, 0.0527], ["Ga", 0.9998, 0.3335, 0.0524], ["N", 0.0, 0.5, 0.0656], ["N", 0.1667, 0.8333, 0.0656], ["N", 0.0, 0.0, 0.0656], ["N", 0.1667, 0.3333, 0.0656], ["N", 0.3333, 0.6667, 0.0656], ["N", 0.3333, 0.1667, 0.0656], ["N", 0.5, 0.5, 0.0656], ["N", 0.6667, 0.8333, 0.0656], ["N", 0.5, 0.0, 0.0656], ["N", 0.6667, 0.3333, 0.0656], ["N", 0.8333, 0.6667, 0.0656], ["N", 0.8333, 0.1667, 0.0656], ["Ga", 0.0, 0.5, 0.1052], ["Ga", 0.1667, 0.8333, 0.1052], ["Ga", 0.0, 0.0, 0.1052], ["Ga", 0.1667, 0.3333, 0.1052], ["Ga", 0.3333, 0.6667, 0.1052], ["Ga", 0.3333, 0.1667, 0.1052], ["Ga", 0.5, 0.5, 0.1052], ["Ga", 0.6667, 0.8333, 0.1052], ["Ga", 0.5, 0.0, 0.1052], ["Ga", 0.6667, 0.3333, 0.1052], ["Ga", 0.8333, 0.6667, 0.1052], ["Ga", 0.8333, 0.1667, 0.1052], ["N", 0.1667, 0.6667, 0.1182], ["N", 0.3333, 1.0, 0.1182], ["N", 0.1667, 0.1667, 0.1182], ["N", 0.3333, 0.5, 0.1182], ["N", 0.5, 0.8333, 0.1182], ["N", 0.5, 0.3333, 0.1182], ["N", 0.6667, 0.6667, 0.1182], ["N", 0.8333, 1.0, 0.1182], ["N", 0.6667, 0.1667, 0.1182], ["N", 0.8333, 0.5, 0.1182], ["N", 0.0, 0.8333, 0.1182], ["N", 1.0, 0.3333, 0.1182], ["Ga", 0.1667, 0.6667, 0.1578], ["Ga", 0.3333, 1.0, 0.1578], ["Ga", 0.1667, 0.1667, 0.1578], ["Ga", 0.3333, 0.5, 0.1578], ["Ga", 0.5, 0.8333, 0.1578], ["Ga", 0.5, 0.3333, 0.1578], ["Ga", 0.6667, 0.6667, 0.1578], ["Ga", 0.8333, 1.0, 0.1578], ["Ga", 0.6667, 0.1667, 0.1578], ["Ga", 0.8333, 0.5, 0.1578], ["Ga", 0.0, 0.8333, 0.1578], ["Ga", 1.0, 0.3333, 0.1578], ["N", 0.0, 0.5, 0.1708], ["N", 0.1667, 0.8333, 0.1708], ["N", 0.0, 0.0, 0.1708], ["N", 0.1667, 0.3333, 0.1708], ["N", 0.3333, 0.6667, 0.1708], ["N", 0.3333, 0.1667, 0.1708], ["N", 0.5, 0.5, 0.1708], ["N", 0.6667, 0.8333, 0.1708], ["N", 0.5, 0.0, 0.1708], ["N", 0.6667, 0.3333, 0.1708], ["N", 0.8333, 0.6667, 0.1708], ["N", 0.8333, 0.1667, 0.1708], ["Ga", 0.0, 0.5, 0.2104], ["Ga", 0.1667, 0.8333, 0.2104], ["Ga", 0.0, 0.0, 0.2104], ["Ga", 0.1667, 0.3333, 0.2104], ["Ga", 0.3333, 0.6667, 0.2104], ["Ga", 0.3333, 0.1667, 0.2104], ["Ga", 0.5, 0.5, 0.2104], ["Ga", 0.6667, 0.8333, 0.2104], ["Ga", 0.5, 0.0, 0.2104], ["Ga", 0.6667, 0.3333, 0.2104], ["Ga", 0.8333, 0.6667, 0.2104], ["Ga", 0.8333, 0.1667, 0.2104], ["N", 0.1667, 0.6667, 0.2234], ["N", 0.3333, 1.0, 0.2234], ["N", 0.1667, 0.1667, 0.2234], ["N", 0.3333, 0.5, 0.2234], ["N", 0.5, 0.8333, 0.2234], ["N", 0.5, 0.3333, 0.2234], ["N", 0.6667, 0.6667, 0.2234], ["N", 0.8333, 1.0, 0.2234], ["N", 0.6667, 0.1667, 0.2234], ["N", 0.8333, 0.5, 0.2234], ["N", 0.0, 0.8333, 0.2234], ["N", 1.0, 0.3333, 0.2234], ["H", 0.3333, 1.0, 0.244], ["H", 0.1667, 0.1667, 0.244], ["H", 0.3333, 0.5, 0.244], ["H", 0.5, 0.8333, 0.244], ["H", 0.6667, 0.6667, 0.244], ["H", 0.6667, 0.1667, 0.244], ["H", 0.8333, 0.5, 0.244], ["H", 0.0, 0.8333, 0.244], ["H", 1.0, 0.3333, 0.244], ["O", 0.8446, 0.2524, 0.7716], ["O", 0.5084, 0.0091, 0.9626], ["N", 0.1964, 0.0581, 0.6998], ["O", 0.8454, 0.3255, 0.6635], ["Ga", 0.698, 0.763, 0.7697], ["Zn", 0.2025, 0.1537, 0.8856], ["Zn", 0.4811, 0.1468, 0.747], ["N", 0.4521, 0.1438, 0.8397], ["Ga", 0.6838, 0.4933, 0.9486], ["Zn", 0.9545, 0.8926, 0.8786], ["Zn", 0.4982, 0.012, 0.6778], ["Zn", 0.5778, 0.0754, 0.8449], ["O", 0.8154, 0.5123, 0.9227], ["Zn", 0.155, 0.9884, 0.6218], ["Zn", 0.9989, 0.523, 0.8931], ["Zn", 0.1174, 0.3855, 0.7316], ["N", 0.794, 0.8754, 0.8628], ["O", 0.8363, 0.4023, 0.8712], ["Zn", 0.5285, 0.7885, 0.8211], ["N", 0.6868, 0.4024, 0.7851], ["O", 0.0118, 0.1625, 0.6634], ["O", 0.0001, 0.0104, 0.6039], ["Zn", 0.1487, 0.7804, 0.6772], ["Zn", 0.4156, 0.5221, 0.8818], ["Zn", 0.1786, 0.8592, 0.896], ["Zn", 0.6698, 0.6843, 0.8501], ["O", 0.6914, 0.5197, 0.6621], ["Zn", 0.6678, 0.994, 0.6237], ["O", 0.3484, 0.9703, 0.9171], ["O", 0.3524, 0.5144, 0.9196], ["Zn", 0.2351, 0.2085, 0.7263], ["O", 0.1193, 0.6139, 0.8577], ["O", 0.1661, 0.3531, 0.9625], ["Zn", 0.3077, 0.6776, 0.8564], ["N", 0.3375, 0.6797, 0.6071], ["Zn", 0.8366, 0.1477, 0.6778], ["Zn", 0.139, 0.2729, 0.8362], ["Zn", 0.1809, 0.5068, 0.6203], ["O", 0.9992, 0.8695, 0.6479], ["O", 0.5466, 0.2668, 0.911], ["Zn", 0.612, 0.4323, 0.7477], ["N", 0.1366, 0.8681, 0.8069], ["Zn", 0.6539, 0.9736, 0.9465], ["O", 0.011, 0.5011, 0.8079], ["Zn", 0.51, 0.5052, 0.6644], ["O", 0.68, 0.9216, 0.7614], ["O", 0.2198, 0.8485, 0.7514], ["O", 0.4931, 0.7498, 0.7107], ["Zn", 0.6722, 0.0671, 0.7841], ["O", 0.9991, 0.489, 0.6055], ["Zn", 0.9596, 0.4082, 0.842], ["O", 0.9497, 0.3325, 0.9163], ["Zn", 0.0062, 0.1697, 0.6234], ["O", 0.9674, 0.3943, 0.7127], ["O", 0.2481, 0.5513, 0.7539], ["Ga", 0.8511, 0.3507, 0.9454], ["Zn", 0.1874, 0.5201, 0.9417], ["Zn", 0.1392, 0.0114, 0.943], ["Zn", 0.2789, 0.9633, 0.7185], ["Zn", 0.5073, 0.6816, 0.9386], ["O", 0.1897, 0.3674, 0.8001], ["O", 0.1768, 0.6424, 0.6996], ["N", 0.4881, 0.7131, 0.8619], ["O", 0.2774, 0.396, 0.7118], ["O", 0.3273, 0.1711, 0.9617], ["O", 0.2828, 0.3245, 0.8643], ["Zn", 0.2536, 0.0016, 0.8374], ["Zn", 0.3304, 0.3369, 0.7816], ["O", 0.6579, 0.8158, 0.9679], ["O", 0.5008, 0.9956, 0.6072], ["Zn", 0.6877, 0.3511, 0.6784], ["O", 0.7079, 0.3756, 0.7194], ["O", 0.9771, 0.8388, 0.9204], ["O", 0.6829, 0.8377, 0.6072], ["O", 0.6607, 0.9963, 0.8206], ["Zn", 0.0311, 0.7745, 0.7672], ["Zn", 0.0082, 0.229, 0.7834], ["O", 0.3487, 0.3278, 0.6595], ["N", 0.5732, 0.5827, 0.7558], ["N", 0.4825, 0.035, 0.7177], ["Zn", 0.0167, 0.9473, 0.7975], ["O", 0.9995, 0.0953, 0.8114], ["Zn", 0.4255, 0.5767, 0.733], ["Zn", 0.0242, 0.0007, 0.6782], ["Zn", 0.3199, 0.3408, 0.9408], ["Zn", 0.832, 0.219, 0.8845], ["Zn", 0.4962, 0.6645, 0.6199], ["O", 0.5223, 0.4896, 0.96], ["O", 0.9712, 0.7162, 0.7058], ["Zn", 0.4785, 0.1576, 0.9442], ["N", 0.1485, 0.9727, 0.8707], ["O", 0.001, 0.5096, 0.9619], ["O", 0.0664, 0.1966, 0.7476], ["Ga", 0.0247, 0.4836, 0.6775], ["O", 0.6543, 0.7157, 0.8082], ["O", 0.3926, 0.2618, 0.7524], ["O", 0.8288, 0.8493, 0.6909], ["Zn", 0.67, 0.5, 0.6207], ["Zn", 0.6108, 0.5255, 0.7959], ["Zn", 0.7841, 0.247, 0.7293], ["O", 0.978, 0.5816, 0.7584], ["O", 0.1717, 0.8256, 0.6057], ["Zn", 0.0984, 0.6971, 0.8239], ["Zn", 0.8382, 0.3308, 0.6238], ["O", 0.5042, 0.6713, 0.6601], ["Zn", 0.6467, 0.8252, 0.6826], ["O", 0.1651, 0.3305, 0.606], ["Zn", 0.3171, 0.8967, 0.7881], ["O", 0.8288, 0.1757, 0.961], ["O", 0.8302, 0.6632, 0.9639], ["Zn", 0.8796, 0.0306, 0.7428], ["N", 0.6502, 0.0554, 0.8798], ["Zn", 0.2223, 0.5548, 0.7926], ["Zn", 0.513, 0.0894, 0.8954], ["Zn", 0.3415, 0.3266, 0.6188], ["Zn", 0.3517, 0.6958, 0.6783], ["Zn", 0.571, 0.9302, 0.729], ["Zn", 0.8429, 0.0316, 0.8378], ["N", 0.5058, 0.5014, 0.6081], ["N", 0.6573, 0.8456, 0.9193], ["O", 0.1578, 0.1773, 0.9214], ["O", 0.523, 0.1926, 0.662], ["Zn", 0.8173, 0.8501, 0.9401], ["O", 0.6623, 0.9928, 0.6627], ["Zn", 0.9025, 0.5368, 0.7221], ["Ga", 0.8661, 0.433, 0.782], ["N", 0.3328, 0.8554, 0.6603], ["Ga", 0.6419, 0.8766, 0.8828], ["O", 0.495, 0.0688, 0.7817], ["O", 0.959, 0.2386, 0.8525], ["O", 0.4469, 0.37, 0.812], ["Ga", 0.9861, 0.6907, 0.9401], ["N", 0.3223, 0.1477, 0.6086], ["Zn", 0.0098, 0.1918, 0.9426], ["O", 0.7832, 0.0832, 0.7158], ["Zn", 0.852, 0.8374, 0.6203], ["O", 0.6748, 0.3302, 0.6073], ["O", 0.3372, 0.687, 0.9609], ["N", 0.9007, 0.859, 0.7621], ["O", 0.1464, 0.8349, 0.9621], ["O", 0.5881, 0.5013, 0.8686], ["Ga", 0.3357, 0.8326, 0.623], ["O", 0.6844, 0.3342, 0.9635], ["O", 0.116, 0.6783, 0.9158], ["Zn", 0.4509, 0.3185, 0.8497], ["Zn", 0.8968, 0.8152, 0.7243], ["Zn", 0.3224, 0.8434, 0.946], ["O", 0.1665, 0.4779, 0.6589], ["O", 0.9779, 0.0113, 0.9625], ["Zn", 0.5407, 0.2423, 0.8052], ["Zn", 0.0055, 0.6586, 0.6207], ["O", 0.8424, 0.6646, 0.6055], ["Zn", 0.1937, 0.6741, 0.7377], ["Zn", 0.8643, 0.6942, 0.6713], ["Zn", 0.192, 0.3346, 0.6755], ["O", 0.9932, 0.6151, 0.6584], ["Zn", 0.6855, 0.4198, 0.8885], ["Zn", 0.3483, 0.1664, 0.6755], ["O", 0.8337, 0.1626, 0.6075], ["Zn", 0.4954, 0.1687, 0.6224], ["O", 0.3314, 0.7391, 0.8095]]}, "structure_after_r2scan": {"lattice_angstrom": [[9.567, 5.524, 0.0], [-9.567, 5.524, 0.0], [0.0, 0.0, 49.372]], "sites_fractional": [["Ga", 0.9997, 0.4964, 0.5674], ["Ga", 0.1677, 0.8305, 0.5672], ["Ga", 0.0016, 0.0027, 0.5664], ["Ga", 0.1682, 0.3321, 0.5677], ["Ga", 0.3339, 0.6668, 0.5689], ["Ga", 0.3309, 0.1608, 0.5701], ["Ga", 0.5003, 0.4981, 0.5697], ["Ga", 0.6687, 0.8318, 0.5684], ["Ga", 0.5001, 0.9974, 0.5682], ["Ga", 0.6659, 0.3314, 0.5686], ["Ga", 0.8334, 0.6647, 0.5673], ["Ga", 0.8337, 0.1647, 0.5687], ["N", 0.1653, 0.6635, 0.5548], ["N", 0.3343, 0.9968, 0.5552], ["N", 0.1692, 0.167, 0.5547], ["N", 0.334, 0.4999, 0.5554], ["N", 0.503, 0.8331, 0.5555], ["N", 0.4989, 0.3292, 0.5559], ["N", 0.6677, 0.666, 0.5553], ["N", 0.8323, 0.9994, 0.555], ["N", 0.6672, 0.1651, 0.556], ["N", 0.8327, 0.4973, 0.5553], ["N", 0.0011, 0.8331, 0.5553], ["N", 0.9993, 0.3297, 0.5553], ["Ga", 0.1669, 0.6663, 0.5156], ["Ga", 0.3338, 0.0004, 0.5158], ["Ga", 0.168, 0.1674, 0.5156], ["Ga", 0.3338, 0.5002, 0.5161], ["Ga", 0.5004, 0.8333, 0.516], ["Ga", 0.4995, 0.3328, 0.5164], ["Ga", 0.6662, 0.6663, 0.5159], ["Ga", 0.8326, 0.9999, 0.5156], ["Ga", 0.6667, 0.1666, 0.5161], ["Ga", 0.833, 0.4994, 0.5157], ["Ga", 0.0002, 0.8332, 0.5156], ["Ga", 0.0001, 0.3326, 0.5157], ["N", 0.0, 0.5, 0.5027], ["N", 0.1667, 0.8333, 0.5027], ["N", 0.0, 0.0, 0.5027], ["N", 0.1667, 0.3333, 0.5027], ["N", 0.3333, 0.6667, 0.5027], ["N", 0.3333, 0.1667, 0.5027], ["N", 0.5, 0.5, 0.5027], ["N", 0.6667, 0.8333, 0.5027], ["N", 0.5, 0.0, 0.5027], ["N", 0.6667, 0.3333, 0.5027], ["N", 0.8333, 0.6667, 0.5027], ["N", 0.8333, 0.1667, 0.5027], ["Ga", 0.0, 0.5, 0.4631], ["Ga", 0.1667, 0.8333, 0.4631], ["Ga", 0.0, 0.0, 0.4631], ["Ga", 0.1667, 0.3333, 0.4631], ["Ga", 0.3333, 0.6667, 0.4631], ["Ga", 0.3333, 0.1667, 0.4631], ["Ga", 0.5, 0.5, 0.4631], ["Ga", 0.6667, 0.8333, 0.4631], ["Ga", 0.5, 0.0, 0.4631], ["Ga", 0.6667, 0.3333, 0.4631], ["Ga", 0.8333, 0.6667, 0.4631], ["Ga", 0.8333, 0.1667, 0.4631], ["N", 0.1667, 0.6667, 0.4501], ["N", 0.3333, 1.0, 0.4501], ["N", 0.1667, 0.1667, 0.4501], ["N", 0.3333, 0.5, 0.4501], ["N", 0.5, 0.8333, 0.4501], ["N", 0.5, 0.3333, 0.4501], ["N", 0.6667, 0.6667, 0.4501], ["N", 0.8333, 1.0, 0.4501], ["N", 0.6667, 0.1667, 0.4501], ["N", 0.8333, 0.5, 0.4501], ["N", 0.0, 0.8333, 0.4501], ["N", 1.0, 0.3333, 0.4501], ["Ga", 0.1667, 0.6667, 0.4105], ["Ga", 0.3333, 1.0, 0.4105], ["Ga", 0.1667, 0.1667, 0.4105], ["Ga", 0.3333, 0.5, 0.4105], ["Ga", 0.5, 0.8333, 0.4105], ["Ga", 0.5, 0.3333, 0.4105], ["Ga", 0.6667, 0.6667, 0.4105], ["Ga", 0.8333, 1.0, 0.4105], ["Ga", 0.6667, 0.1667, 0.4105], ["Ga", 0.8333, 0.5, 0.4105], ["Ga", 0.0, 0.8333, 0.4105], ["Ga", 1.0, 0.3333, 0.4105], ["N", 0.0, 0.5, 0.3975], ["N", 0.1667, 0.8333, 0.3975], ["N", 0.0, 0.0, 0.3975], ["N", 0.1667, 0.3333, 0.3975], ["N", 0.3333, 0.6667, 0.3975], ["N", 0.3333, 0.1667, 0.3975], ["N", 0.5, 0.5, 0.3975], ["N", 0.6667, 0.8333, 0.3975], ["N", 0.5, 0.0, 0.3975], ["N", 0.6667, 0.3333, 0.3975], ["N", 0.8333, 0.6667, 0.3975], ["N", 0.8333, 0.1667, 0.3975], ["Ga", 0.0, 0.5, 0.3579], ["Ga", 0.1667, 0.8333, 0.3579], ["Ga", 0.0, 0.0, 0.3579], ["Ga", 0.1667, 0.3333, 0.3579], ["Ga", 0.3333, 0.6667, 0.3579], ["Ga", 0.3333, 0.1667, 0.3579], ["Ga", 0.5, 0.5, 0.3579], ["Ga", 0.6667, 0.8333, 0.3579], ["Ga", 0.5, 0.0, 0.3579], ["Ga", 0.6667, 0.3333, 0.3579], ["Ga", 0.8333, 0.6667, 0.3579], ["Ga", 0.8333, 0.1667, 0.3579], ["N", 0.1667, 0.6667, 0.3449], ["N", 0.3333, 1.0, 0.3449], ["N", 0.1667, 0.1667, 0.3449], ["N", 0.3333, 0.5, 0.3449], ["N", 0.5, 0.8333, 0.3449], ["N", 0.5, 0.3333, 0.3449], ["N", 0.6667, 0.6667, 0.3449], ["N", 0.8333, 1.0, 0.3449], ["N", 0.6667, 0.1667, 0.3449], ["N", 0.8333, 0.5, 0.3449], ["N", 0.0, 0.8333, 0.3449], ["N", 1.0, 0.3333, 0.3449], ["H", 0.3333, 1.0, 0.3243], ["H", 0.1667, 0.1667, 0.3243], ["H", 0.3333, 0.5, 0.3243], ["H", 0.5, 0.8333, 0.3243], ["H", 0.6667, 0.6667, 0.3243], ["H", 0.6667, 0.1667, 0.3243], ["H", 0.8333, 0.5, 0.3243], ["H", 0.0, 0.8333, 0.3243], ["H", 1.0, 0.3333, 0.3243], ["Ga", 0.0011, 0.5037, 0.0002], ["Ga", 0.1642, 0.835, 0.0006], ["Ga", 0.9944, 0.0033, 0.9993], ["Ga", 0.1667, 0.3385, 0.9992], ["Ga", 0.3363, 0.6721, 0.9987], ["Ga", 0.3307, 0.1678, 0.9993], ["Ga", 0.5045, 0.5015, 0.9987], ["Ga", 0.6652, 0.8316, 0.0031], ["Ga", 0.5014, 0.0019, 0.0001], ["Ga", 0.6685, 0.3325, 0.002], ["Ga", 0.8335, 0.6697, 0.0017], ["Ga", 0.8323, 0.1674, 0.9994], ["N", 0.1679, 0.6685, 0.0127], ["N", 0.3332, 0.0021, 0.0125], ["N", 0.165, 0.1701, 0.0122], ["N", 0.3379, 0.5043, 0.0114], ["N", 0.4975, 0.8353, 0.0138], ["N", 0.5, 0.3333, 0.0125], ["N", 0.6656, 0.6629, 0.0143], ["N", 0.8319, 0.0039, 0.0138], ["N", 0.6674, 0.1666, 0.0135], ["N", 0.8345, 0.5017, 0.0136], ["N", 0.9991, 0.8383, 0.0131], ["N", 0.9989, 0.3354, 0.0125], ["Ga", 0.1672, 0.6669, 0.0523], ["Ga", 0.3336, 0.0005, 0.0522], ["Ga", 0.1663, 0.1671, 0.052], ["Ga", 0.3344, 0.5009, 0.0517], ["Ga", 0.4988, 0.8335, 0.0528], ["Ga", 0.4996, 0.3335, 0.0523], ["Ga", 0.6661, 0.6653, 0.0532], ["Ga", 0.8339, 0.0013, 0.0528], ["Ga", 0.667, 0.1661, 0.0528], ["Ga", 0.834, 0.5004, 0.0529], ["Ga", 1.0, 0.8345, 0.0526], ["Ga", 0.9998, 0.3333, 0.0522], ["N", 0.0, 0.5, 0.0656], ["N", 0.1667, 0.8333, 0.0656], ["N", 0.0, 0.0, 0.0656], ["N", 0.1667, 0.3333, 0.0656], ["N", 0.3333, 0.6667, 0.0656], ["N", 0.3333, 0.1667, 0.0656], ["N", 0.5, 0.5, 0.0656], ["N", 0.6667, 0.8333, 0.0656], ["N", 0.5, 0.0, 0.0656], ["N", 0.6667, 0.3333, 0.0656], ["N", 0.8333, 0.6667, 0.0656], ["N", 0.8333, 0.1667, 0.0656], ["Ga", 0.0, 0.5, 0.1052], ["Ga", 0.1667, 0.8333, 0.1052], ["Ga", 0.0, 0.0, 0.1052], ["Ga", 0.1667, 0.3333, 0.1052], ["Ga", 0.3333, 0.6667, 0.1052], ["Ga", 0.3333, 0.1667, 0.1052], ["Ga", 0.5, 0.5, 0.1052], ["Ga", 0.6667, 0.8333, 0.1052], ["Ga", 0.5, 0.0, 0.1052], ["Ga", 0.6667, 0.3333, 0.1052], ["Ga", 0.8333, 0.6667, 0.1052], ["Ga", 0.8333, 0.1667, 0.1052], ["N", 0.1667, 0.6667, 0.1182], ["N", 0.3333, 1.0, 0.1182], ["N", 0.1667, 0.1667, 0.1182], ["N", 0.3333, 0.5, 0.1182], ["N", 0.5, 0.8333, 0.1182], ["N", 0.5, 0.3333, 0.1182], ["N", 0.6667, 0.6667, 0.1182], ["N", 0.8333, 1.0, 0.1182], ["N", 0.6667, 0.1667, 0.1182], ["N", 0.8333, 0.5, 0.1182], ["N", 0.0, 0.8333, 0.1182], ["N", 1.0, 0.3333, 0.1182], ["Ga", 0.1667, 0.6667, 0.1578], ["Ga", 0.3333, 1.0, 0.1578], ["Ga", 0.1667, 0.1667, 0.1578], ["Ga", 0.3333, 0.5, 0.1578], ["Ga", 0.5, 0.8333, 0.1578], ["Ga", 0.5, 0.3333, 0.1578], ["Ga", 0.6667, 0.6667, 0.1578], ["Ga", 0.8333, 1.0, 0.1578], ["Ga", 0.6667, 0.1667, 0.1578], ["Ga", 0.8333, 0.5, 0.1578], ["Ga", 0.0, 0.8333, 0.1578], ["Ga", 1.0, 0.3333, 0.1578], ["N", 0.0, 0.5, 0.1708], ["N", 0.1667, 0.8333, 0.1708], ["N", 0.0, 0.0, 0.1708], ["N", 0.1667, 0.3333, 0.1708], ["N", 0.3333, 0.6667, 0.1708], ["N", 0.3333, 0.1667, 0.1708], ["N", 0.5, 0.5, 0.1708], ["N", 0.6667, 0.8333, 0.1708], ["N", 0.5, 0.0, 0.1708], ["N", 0.6667, 0.3333, 0.1708], ["N", 0.8333, 0.6667, 0.1708], ["N", 0.8333, 0.1667, 0.1708], ["Ga", 0.0, 0.5, 0.2104], ["Ga", 0.1667, 0.8333, 0.2104], ["Ga", 0.0, 0.0, 0.2104], ["Ga", 0.1667, 0.3333, 0.2104], ["Ga", 0.3333, 0.6667, 0.2104], ["Ga", 0.3333, 0.1667, 0.2104], ["Ga", 0.5, 0.5, 0.2104], ["Ga", 0.6667, 0.8333, 0.2104], ["Ga", 0.5, 0.0, 0.2104], ["Ga", 0.6667, 0.3333, 0.2104], ["Ga", 0.8333, 0.6667, 0.2104], ["Ga", 0.8333, 0.1667, 0.2104], ["N", 0.1667, 0.6667, 0.2234], ["N", 0.3333, 1.0, 0.2234], ["N", 0.1667, 0.1667, 0.2234], ["N", 0.3333, 0.5, 0.2234], ["N", 0.5, 0.8333, 0.2234], ["N", 0.5, 0.3333, 0.2234], ["N", 0.6667, 0.6667, 0.2234], ["N", 0.8333, 1.0, 0.2234], ["N", 0.6667, 0.1667, 0.2234], ["N", 0.8333, 0.5, 0.2234], ["N", 0.0, 0.8333, 0.2234], ["N", 1.0, 0.3333, 0.2234], ["H", 0.3333, 1.0, 0.244], ["H", 0.1667, 0.1667, 0.244], ["H", 0.3333, 0.5, 0.244], ["H", 0.5, 0.8333, 0.244], ["H", 0.6667, 0.6667, 0.244], ["H", 0.6667, 0.1667, 0.244], ["H", 0.8333, 0.5, 0.244], ["H", 0.0, 0.8333, 0.244], ["H", 1.0, 0.3333, 0.244], ["O", 0.8408, 0.2544, 0.7714], ["O", 0.5098, 0.0089, 0.9622], ["N", 0.1915, 0.0558, 0.6993], ["O", 0.8411, 0.3219, 0.6634], ["Ga", 0.694, 0.7656, 0.7698], ["Zn", 0.2024, 0.1552, 0.8854], ["Zn", 0.4775, 0.1499, 0.7462], ["N", 0.4509, 0.1472, 0.8398], ["Ga", 0.6834, 0.4917, 0.9485], ["Zn", 0.9587, 0.9054, 0.8701], ["Zn", 0.4939, 0.0088, 0.6779], ["Zn", 0.5767, 0.0789, 0.8448], ["O", 0.8126, 0.5035, 0.9227], ["Zn", 0.1521, 0.9872, 0.6219], ["Zn", 0.9946, 0.5267, 0.8926], ["Zn", 0.1155, 0.3858, 0.7312], ["N", 0.7877, 0.8754, 0.8601], ["O", 0.833, 0.4033, 0.871], ["Zn", 0.5182, 0.7885, 0.8211], ["N", 0.682, 0.4041, 0.7845], ["O", 0.0075, 0.1578, 0.6631], ["O", 0.9975, 0.0092, 0.6037], ["Zn", 0.1432, 0.7777, 0.6775], ["Zn", 0.4128, 0.5204, 0.8812], ["Zn", 0.1624, 0.8597, 0.8982], ["Zn", 0.6602, 0.682, 0.849], ["O", 0.6856, 0.5157, 0.6621], ["Zn", 0.6654, 0.9929, 0.6238], ["O", 0.3423, 0.9698, 0.9172], ["O", 0.3543, 0.517, 0.9192], ["Zn", 0.23, 0.207, 0.7255], ["O", 0.1154, 0.6128, 0.8577], ["O", 0.1657, 0.3577, 0.9619], ["Zn", 0.3025, 0.6757, 0.8584], ["N", 0.3349, 0.6783, 0.607], ["Zn", 0.8333, 0.145, 0.678], ["Zn", 0.1343, 0.2741, 0.8359], ["Zn", 0.1785, 0.5056, 0.6203], ["O", 0.9957, 0.8668, 0.6474], ["O", 0.5389, 0.265, 0.9107], ["Zn", 0.6098, 0.4329, 0.7472], ["N", 0.1348, 0.8714, 0.8065], ["Zn", 0.6584, 0.9741, 0.9462], ["O", 0.0073, 0.5046, 0.8076], ["Zn", 0.5043, 0.502, 0.6658], ["O", 0.6756, 0.9233, 0.7614], ["O", 0.2144, 0.8454, 0.7509], ["O", 0.4895, 0.7512, 0.7106], ["Zn", 0.6663, 0.0687, 0.7835], ["O", 0.9966, 0.4885, 0.6053], ["Zn", 0.9562, 0.4106, 0.8415], ["O", 0.9493, 0.3307, 0.9163], ["Zn", 0.0043, 0.1687, 0.6236], ["O", 0.9634, 0.3934, 0.7126], ["O", 0.2453, 0.5509, 0.7535], ["Ga", 0.8484, 0.3517, 0.9446], ["Zn", 0.1893, 0.5255, 0.9399], ["Zn", 0.14, 0.0128, 0.9431], ["Zn", 0.2738, 0.9607, 0.7183], ["Zn", 0.5116, 0.6834, 0.938], ["O", 0.1851, 0.3698, 0.7999], ["O", 0.1729, 0.6391, 0.6992], ["N", 0.484, 0.7141, 0.8618], ["O", 0.2752, 0.3962, 0.7111], ["O", 0.3248, 0.1693, 0.9617], ["O", 0.2783, 0.325, 0.8638], ["Zn", 0.2547, 0.0033, 0.8366], ["Zn", 0.3195, 0.3324, 0.7808], ["O", 0.6592, 0.8157, 0.9674], ["O", 0.4988, 0.9939, 0.6069], ["Zn", 0.6828, 0.3461, 0.6783], ["O", 0.7019, 0.3706, 0.7191], ["O", 0.99, 0.8346, 0.9225], ["O", 0.6805, 0.8364, 0.6071], ["O", 0.6524, 0.9961, 0.8199], ["Zn", 0.0265, 0.7761, 0.7667], ["Zn", 0.0048, 0.2336, 0.7831], ["O", 0.345, 0.3248, 0.6591], ["N", 0.5755, 0.5867, 0.7544], ["N", 0.4791, 0.0353, 0.7174], ["Zn", 0.0168, 0.9513, 0.7972], ["O", 0.9962, 0.098, 0.8108], ["Zn", 0.4226, 0.5778, 0.7328], ["Zn", 0.0182, 0.9952, 0.6784], ["Zn", 0.3193, 0.343, 0.9404], ["Zn", 0.8299, 0.221, 0.8843], ["Zn", 0.4929, 0.6613, 0.6202], ["O", 0.522, 0.4896, 0.9598], ["O", 0.9654, 0.7135, 0.7058], ["Zn", 0.4745, 0.1543, 0.9438], ["N", 0.1486, 0.974, 0.87], ["O", 0.9958, 0.5112, 0.9621], ["O", 0.0642, 0.1983, 0.7475], ["Ga", 0.0209, 0.481, 0.6774], ["O", 0.6411, 0.7119, 0.8076], ["O", 0.3856, 0.2614, 0.7518], ["O", 0.8217, 0.8418, 0.6901], ["Zn", 0.6662, 0.4979, 0.6212], ["Zn", 0.6011, 0.5238, 0.795], ["Zn", 0.7831, 0.2458, 0.7297], ["O", 0.973, 0.582, 0.7578], ["O", 0.1692, 0.8244, 0.6055], ["Zn", 0.1035, 0.701, 0.8232], ["Zn", 0.8365, 0.33, 0.624], ["O", 0.4989, 0.6678, 0.6601], ["Zn", 0.6419, 0.8235, 0.6826], ["O", 0.1631, 0.3291, 0.6058], ["Zn", 0.3139, 0.8992, 0.787], ["O", 0.8278, 0.1766, 0.9608], ["O", 0.8302, 0.6581, 0.9641], ["Zn", 0.8784, 0.0301, 0.7431], ["N", 0.6472, 0.0566, 0.8799], ["Zn", 0.2189, 0.5568, 0.7922], ["Zn", 0.5046, 0.087, 0.8947], ["Zn", 0.3397, 0.325, 0.6188], ["Zn", 0.3495, 0.6965, 0.6787], ["Zn", 0.5674, 0.931, 0.7292], ["Zn", 0.8349, 0.0357, 0.836], ["N", 0.5037, 0.4998, 0.6077], ["N", 0.6636, 0.8472, 0.9186], ["O", 0.1584, 0.1791, 0.9213], ["O", 0.5192, 0.1894, 0.6616], ["Zn", 0.8244, 0.8516, 0.9382], ["O", 0.6591, 0.991, 0.6625], ["Zn", 0.8945, 0.533, 0.7218], ["Ga", 0.862, 0.4354, 0.7819], ["N", 0.3271, 0.8529, 0.6602], ["Ga", 0.6427, 0.8795, 0.8823], ["O", 0.4903, 0.0718, 0.781], ["O", 0.9529, 0.2395, 0.8516], ["O", 0.4383, 0.3654, 0.8109], ["Ga", 0.9925, 0.6845, 0.9424], ["N", 0.3202, 0.1458, 0.6084], ["Zn", 0.009, 0.1964, 0.9416], ["O", 0.7822, 0.0819, 0.7159], ["Zn", 0.8491, 0.8363, 0.6205], ["O", 0.6728, 0.3293, 0.607], ["O", 0.3387, 0.6872, 0.9607], ["N", 0.8969, 0.8614, 0.7619], ["O", 0.1515, 0.8307, 0.9633], ["O", 0.5841, 0.5004, 0.868], ["Ga", 0.3328, 0.8317, 0.623], ["O", 0.6815, 0.3325, 0.9636], ["O", 0.1188, 0.6701, 0.9169], ["Zn", 0.4462, 0.3194, 0.8489], ["Zn", 0.8854, 0.809, 0.7242], ["Zn", 0.325, 0.8441, 0.9457], ["O", 0.1584, 0.4709, 0.6583], ["O", 0.9783, 0.0126, 0.9621], ["Zn", 0.5361, 0.243, 0.8047], ["Zn", 0.0026, 0.6581, 0.6209], ["O", 0.8391, 0.6631, 0.6054], ["Zn", 0.1827, 0.6682, 0.7375], ["Zn", 0.8589, 0.6899, 0.6713], ["Zn", 0.1876, 0.3306, 0.6752], ["O", 0.988, 0.6117, 0.6584], ["Zn", 0.6793, 0.4166, 0.8881], ["Zn", 0.3439, 0.1624, 0.675], ["O", 0.8317, 0.1616, 0.6073], ["Zn", 0.4935, 0.1671, 0.6223], ["O", 0.323, 0.7405, 0.8089]]}, "definitions": "The barrier for holes is the channel's valence edge less the insulator's, and that for electrons is the insulator's conduction edge less the channel's. By our own rule, the glass's valence edge passes over one filled level for every 20 anions, which in oxides usually puts it 0.2 to 0.7 eV under the highest, and with nitrogen can put it further. Its conduction edge passes over up to as many empty levels that are spread over fewer than ten atoms.", "run_times": ["r²SCAN and HSE06 on the channel's crystal (4 atoms): 11 s on 16 vCPUs (Intel Xeon).", "melt, quench and vibrations of the glass with PET-MAD, 6 runs (137 atoms): 2,970 to 6,340 s each on 4 vCPUs (AMD EPYC).", "r²SCAN relaxation of the glass in the DFT code, 6 runs (137 atoms): 300 to 869 s each on 16 vCPUs (Intel Xeon).", "levels of the glass in the DFT code, once with HSE06 and twice with dielectric-dependent PBE0, 6 runs (137 atoms): 834 to 1,335 s each on 16 vCPUs (Intel Xeon).", "melt and quench of the insulator on the channel with PET-MAD, 10 runs (329 atoms): 1,541 to 2,357 s each on 16 vCPUs (AMD EPYC).", "r²SCAN relaxation of the stack in the DFT code, 10 runs (419 atoms): 474 to 959 s each on 16 vCPUs (Intel Xeon)."]}